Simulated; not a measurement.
{"formula": "ScZn17Al", "space_group": "R3m", "property": "Bader charges", "method": {"name": "r²SCAN, with Bader's analysis of the density", "program": "our DFT code", "known_error": "In our tests on over 100 crystals, our DFT code's and VASP's mean charges of an element differed by 0.01 e in the median, and by about 0.3 e at most, in perchlorates, where our DFT code's match a calculation with all the electrons."}, "notes": ["Sites are numbered by element in the order of the structure's list, and are given only where an element's atoms differ by 0.05 e or more.", "A Bader charge is not an oxidation state: in a salt it's usually smaller, and in an alloy it also counts how the atoms share the space.", "Our own script averages the atoms' charges, and gives any maximum of the density on a bond between two like atoms of a non-metal or metalloid to those atoms.", "Electrons between the atoms, as in an electride, count as an atom's unless the density has a maximum there."], "structure": {"cell": {"a": 8.667, "c": 13.217}, "sites": [["Sc", "3a", 0, 0, 0.0001], ["Zn", "3a", 0, 0, 0.2364], ["Zn", "3a", 0, 0, 0.433], ["Zn", "9b", 0.1638, 0.8362, 0.1593], ["Zn", "9b", 0.1662, 0.8338, 0.8316], ["Zn", "9b", 0.1678, 0.8322, 0.5127], ["Zn", "18c", 0.0049, 0.3522, 0.0005], ["Al", "3a", 0, 0, 0.7523]], "relaxed_in": "r²SCAN", "starting_structure": "a calculated one from the Alexandria database"}, "values": {"mean_charges_e": {"Sc": 1.51, "Zn": -0.12, "Al": 0.58}, "charges_of_unlike_sites_e": {"Zn1": -0.08, "Zn2": 0.06, "Zn3": -0.14, "Zn4": -0.21, "Zn5": -0.16, "Zn6": -0.09}, "mean_basin_volumes_Å3": {"Sc": 12.7, "Zn": 15.1, "Al": 16.7}}, "ground_state": {"method": "r²SCAN", "program": "our DFT code", "energy_above_hull_meV_per_atom": 37, "magnetic_order": "none"}, "run_times": {"this_property": ["Our DFT code, r²SCAN single point with Bader charges (19 atoms, 400 k-points): 29 s on 16 vCPUs (AMD EPYC)."]}}